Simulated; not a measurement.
{"formula": "ZnBeS2", "space_group": "I-42d", "property": "electric field gradients and quadrupole couplings", "method": {"name": "r²SCAN", "program": "dft", "known_error": "In our tests on 74 crystals, 83 quadrupole couplings of various elements lay typically 10% from the measured ones, and within 25% four times in five, though small ones can be far off."}, "notes": ["The gradients are for atoms at rest. Vzz is the tensor's principal value of largest size. A coupling is the size of eQVzz/h, for the isotope's tabulated quadrupole moment Q (Stone, IAEA, INDC(NDS)-0833, 2021).", "The remaining notes are on the crystal's structure and ground state.", "The gap in r²SCAN is typically 20 to 30% too narrow, by our tests."], "values": {"sites": {"Zn": {"Vzz_1e21_V_per_m2": 1.37, "asymmetry": 0.0, "Vzz_axis": "along c", "isotope": "67Zn", "quadrupole_coupling_size_MHz": 4.03, "highest_NQR_line_MHz": 1.21}, "Be": {"Vzz_1e21_V_per_m2": -0.04, "asymmetry": 0.0, "isotope": "9Be", "quadrupole_coupling_size_MHz": 0.051, "highest_NQR_line_MHz": 0.025}, "S": {"Vzz_1e21_V_per_m2": -0.71, "asymmetry": 0.28, "isotope": "33S", "quadrupole_coupling_size_MHz": 1.19, "highest_NQR_line_MHz": 0.602}}}, "structure": {"cell": {"a": 5.152, "c": 10.126}, "sites": [["Zn", "4a", 0, 0, 0], ["Be", "4b", 0, 0, 0.5], ["S", "8d", 0.284, 0.25, 0.125]], "relaxed_in": "r²SCAN", "starting_structure": "a calculated one from the Alexandria database"}, "ground_state": {"method": "r²SCAN", "program": "dft", "energy_above_hull_meV_per_atom": 12, "magnetic_order": "none"}, "run_times": {"this_property": ["r²SCAN single point with electric field gradients (8 atoms, 288 k-points): 4 s on 4 vCPUs (AMD EPYC)."]}}